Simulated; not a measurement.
{"formula": "YTaO4", "space_group": "P2/c", "property": "relaxed structure and ground state", "method": {"name": "r²SCAN", "program": "ABINIT 10.8.3", "in_general": "The crystal is relaxed with density functional theory in ABINIT, a plane-wave PAW code, using r²SCAN, a meta-GGA functional, with spin. DFT starts from a learned potential's guess (PET-MAD or PET-OMat) where that lies near the starting structure, and from the starting structure too where the guess goes far. A few collinear magnetic orders are tried wherever a moment survives, and the relaxation keeps the starting symmetry unless such an order lowers it. All this is at 0 K, for perfectly ordered crystals, without zero-point energy, spin–orbit coupling, a Hubbard U or long-range dispersion forces. ABINIT's PAW files are the JTH set, which was made with PBE.", "caveats": ["With this program's PAW files, the formation energies of some oxides, nitrides and fluorides lay 0.04 to 0.07 eV per atom from another program's in tests."]}, "structure": {"cell": {"a": 5.115, "b": 5.463, "c": 5.304, "beta": 96.5}, "sites": [["Y", "2e", 0, 0.2333, 0.25], ["Ta", "2f", 0.5, 0.6939, 0.25], ["O", "4g", 0.2509, 0.0845, 0.5996], ["O", "4g", 0.2687, 0.4362, 0.9938]], "relaxed_in": "r²SCAN", "starting_structure": "a measured one from the Crystallography Open Database", "before_relaxation": {"space_group": "P2/c", "cell": {"a": 5.111, "b": 5.451, "c": 5.298, "beta": 96.45}, "sites": [["Y", "2e", 0, 0.2342, 0.25], ["Ta", "2f", 0.5, 0.6944, 0.25], ["O", "4g", 0.252, 0.084, 0.602], ["O", "4g", 0.268, 0.434, 0.989]]}}, "values": {"volume_Å3_per_atom": 12.27, "density_g_per_cm3": 7.53, "formation_energy_eV_per_atom": -3.561, "band_gap_eV": 4.56, "least_direct_gap_eV": 4.96, "magnetic_order": "none"}, "measured": ["Measured at an unlisted temperature: a = 5.111 Å, b = 5.451 Å, c = 5.298 Å and β = 96.45° (Brixner and Chen, Journal of the Electrochemical Society 130, 2435, 1983; COD 1535553). The relaxed volume is 0.4% larger. In the measured cell, the relaxed fractional coordinates put every atom within 0.03 Å of its measured place."], "notes_on_the_results": {"notes": ["Relaxed YTaO₄: space group P2/c, 12 atoms in the primitive cell, 12.27 Å³ per atom, 7.53 g/cm³", "Neighbours: Y has 8 O at 2.28 to 2.53 Å. Ta has 6 O (2 at 1.87, 2 at 1.98 and 2 at 2.21 Å). O1 has 1 Ta at 1.87 Å and 2 Y at 2.28 and 2.35 Å. O2 has 2 Ta at 1.98 and 2.21 Å and 2 Y at 2.32 and 2.53 Å. The shortest Ta–Ta distance is 3.39 Å, Y–Ta 3.49 Å and Y–Y 3.68 Å.", "Formation energy: −3.561 eV per atom, from hcp Y (space group P6_3/mmc, ferromagnetic in r²SCAN, unlike the real metal; the moments lower it by about 40 meV per atom), bcc Ta (space group Im-3m) and O₂ molecules.", "Magnetism: no moments survive from a start with parallel spins.", "Band gap (r²SCAN): 4.56 eV, indirect, from Γ to a point near k = (0.34, 0.5, 0.36). The least direct gap is 4.96 eV, at a point near k = (0.26, 0.29, 0.29). Here k is in the reciprocal axes of the conventional cell."]}, "run_times": {"this_calculation": ["ABINIT, r²SCAN single point, 2 runs (12 atoms): 2.1 min (36 k-points, spin-polarised, light settings) and 3.1 min (150 k-points) on 16 vCPUs (AMD EPYC).", "The learned potential PET-OMat, finite-difference Hessian to precondition DFT's relaxation (12 atoms): 10 s on 4 vCPUs (AMD EPYC).", "ABINIT, r²SCAN relaxation (12 atoms, 36 k-points, 3 steps): 3.2 min on 16 vCPUs (AMD EPYC).", "ABINIT, r²SCAN single point with band energies (12 atoms, 72 k-points, bands at 246 k-points): 5.5 min on 16 vCPUs (AMD EPYC).", "Together these used 3.7 vCPU-hours."]}}